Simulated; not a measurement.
{"formula": "BiVO4", "space_group": "I4_1/amd", "property": "relaxed structure and formation energy", "method": {"name": "r²SCAN", "program": "dft", "known_error": "On oxides and halides in our tests, it missed measured formation enthalpies by 0.07 eV per atom and volumes by 1% on average. Its competing phases and elements may have used one too. Put on one zero, their energies agreed within 0.13 meV per atom in nine of ten, but about one magnetic run in fifty ended in another state."}, "notes": ["A learned potential took the relaxation's first steps, and DFT finished it. No distortion of lower symmetry was looked for, except any that an order of spins or orbitals brings, so the crystal may be unstable against one.", "The values with spin–orbit coupling rest on a further run, with no atom moved. All the others leave it out. In our tests on four compounds of Pb, formation energies lay 0.12 eV per atom below measured enthalpies on average without the coupling, and 0.03 below with it.", "The hull is built from a list of measured and predicted phases of these elements, in the same method. Most of those were relaxed by a learned potential and then loosely by DFT, which in a few left the potential's cell as it was.", "In our tests the cohesive energies of 22 transition metals missed by 0.4 eV per atom on average, and a compound carries its elements' errors in proportion.", "Without spin–orbit coupling, which lowers free atoms of Tl, Pb, Bi and Po, the cohesive energy is too high.", "The formation energy is relative to rhombohedral Bi, bcc V and O₂ molecules.", "With spin–orbit coupling a gap in r²SCAN is usually too narrow, so it needn't be nearer the real one than the gap without."], "values": {"formation_energy_eV_per_atom": -2.115, "energy_above_hull_meV_per_atom": 0, "cohesive_energy_eV_per_atom": 5.17, "band_gap_eV": 2.86, "gap_is_direct": true, "least_direct_gap_eV": 2.86, "density_g_per_cm3": 6.26, "volume_Å3_per_atom": 14.32, "magnetic_order": "none", "formation_energy_with_spin_orbit_eV_per_atom": -2.019, "band_gap_with_spin_orbit_eV": 2.66, "least_direct_gap_with_spin_orbit_eV": 2.66, "dimensions_of_bonding": 3, "is_polar": false, "nearest_neighbours_Å": {"V–O": 1.71, "Bi–O": 2.39}, "neighbours": {"Bi": "8 O (4 at 2.39 and 4 at 2.51 Å) [distorted BiO₈ triangular dodecahedron]", "V": "4 O at 1.71 Å [VO₄ tetrahedron, angles 101 to 114°]", "O": "1 V at 1.71 Å and 2 Bi at 2.39 and 2.51 Å"}, "shortest_distances_of_other_pairs_Å": {"Bi–V": 3.22, "Bi–Bi": 3.99, "V–V": 3.99}, "lowest_mixture_of_other_formulas": [{"formula": "Bi4V2O11", "space_group": "P2_1/c", "share_of_atoms": 0.708, "formation_energy_eV_per_atom": -1.881, "structure_is_from": "the Materials Project"}, {"formula": "V2O5", "space_group": "P4/n", "share_of_atoms": 0.292, "formation_energy_eV_per_atom": -2.478, "structure_is_from": "our own calculations"}], "energy_above_that_mixture_meV_per_atom": -61}, "measured": ["Measured at an unlisted temperature: a = 7.303 Å and c = 6.584 Å (Neues Jahrbuch für Mineralogie, Monatshefte, page 151, 1981; COD 9011741). The relaxed volume is 2.2% smaller. In the measured cell, the relaxed fractional coordinates put every atom within 0.03 Å of its measured place.", "The measured highest Raman-active phonon that isn't an LO mode is 857 cm⁻¹, at room temperature, by Raman scattering, on a nanopowder (Pellicer-Porres et al., Physical Review B, 2018).", "Measured: density 6.25 g/cm³ (dreyerite, X-ray).", "Measured: volume 14.63 Å³/atom (diffraction)."], "structure": {"origin_choice": 2, "cell": {"a": 7.303, "c": 6.441}, "sites": [["Bi", "4a", 0, 0.75, 0.125], ["V", "4b", 0, 0.25, 0.375], ["O", "16h", 0, 0.0689, 0.2059]], "relaxed_in": "r²SCAN", "before_relaxation": {"source": "a measured one from the Crystallography Open Database", "space_group": "I4_1/amd", "origin_choice": 2, "cell": {"a": 7.303, "c": 6.584}, "sites": [["Bi", "4a", 0, 0.75, 0.125], ["V", "4b", 0, 0.25, 0.375], ["O", "16h", 0, 0.072, 0.208]]}}, "notes_on_the_results": {"notes": ["Through its 8 O, Bi shares edges with 4 Bi and 2 V, and corners with 4 V. Through its 4 O, V shares edges with 2 Bi, and corners with 4 Bi.", "The V₂O₅ in the mixture lies 12 meV per atom below a measured form, which is in space group Pmmn (COD 2020756).", "Another structure of this formula, one from the Materials Project in space group I4_1/a, lies 1 meV per atom below the crystal, which counts as a tie, and its volume is about 11% smaller.", "The relaxed crystal is itself among the listed phases, one from the Materials Project, and the Materials Project or the COD lists a sample in its space group.", "No moments survive from a start with parallel spins.", "The band gap is direct, at a point near k = (0.02, 0, 0.66). Here k is in the reciprocal axes of the conventional cell.", "Without spin–orbit coupling, a wide gap in r²SCAN of an oxide of Bi is typically within about 10% of the measured edge of absorption."]}, "run_times": {"relaxation_and_ground_state": ["r²SCAN single point, 3 runs (12 atoms): from 4 s (4×4×4 k-mesh, spin-polarised) to 7 s (32 k-points) on 4 vCPUs, summing to 18 s.", "r²SCAN relaxation (12 atoms, 4×4×4 k-mesh, 7 steps): 8 s on 4 vCPUs (AMD EPYC).", "r²SCAN single point with band energies, 3 runs (12 atoms, 4×4×4 k-mesh): from 6 s (bands at 61 k-points) to 9 s (bands at 32 k-points) on 4 vCPUs, summing to 23 s.", "r²SCAN+SOC single point with band energies, 2 runs (12 atoms, 32 k-points): 28 s (bands at 13 k-points) and 35 s (with a search for the band edges over many further k-points) on 4 vCPUs (Intel Xeon Platinum 8488C).", "Together these used 7.5 vCPU-minutes."]}}